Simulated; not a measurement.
{"material": "amorphous Si₇₀B₃₀ oxide", "nominal_atomic_percent": {"B": 10.53, "O": 64.91, "Si": 24.56}, "how_its_cells_were_made": "The learned potential PET-MAD-S 1.6 cooled 6 melts of about 98 atoms (starting temperature 4400 to 4500 K) at 120 K/ps, with its pressure corrected to DFT's, to 45% of their starting temperature, and then to 300 K in a few ps. VASP, in r²SCAN+rVV10 without spin, then relaxed each glass's atoms and volume at 0 K. Springs kept the hot anions from pairing. So fast a quench leaves more disorder than a real glass has, and the composition may really crystallise or unmix.", "cell": "Number 6 of 6. One cell's values scatter about the glass's.", "atoms_in_the_cell": {"B": 10, "O": 65, "Si": 25}, "structure": {"method": "A learned potential's quench, last relaxed in r²SCAN+rVV10 by our DFT code.", "cubic_cell_side_angstrom": 11.449, "positions_angstrom": {"B": [[7.91, 0.9, 5.95], [2.96, 9.04, 5.41], [3.94, 3.85, 5.06], [1.01, 1.93, 3.06], [5.81, 3.91, 8.27], [5.94, 3.08, 10.54], [10.96, 8.07, 5.27], [7.12, 2.09, 1.13], [2.77, 6.62, 1.86], [6.0, 0.2, 2.26]], "O": [[11.25, 6.91, 5.96], [9.14, 4.36, 11.19], [8.09, 7.6, 3.84], [11.1, 10.88, 4.42], [1.44, 8.17, 7.51], [3.75, 6.41, 2.75], [5.25, 0.81, 3.22], [8.64, 11.28, 5.47], [5.03, 3.13, 4.59], [9.4, 2.51, 9.29], [1.28, 2.94, 2.12], [9.12, 4.25, 7.3], [2.96, 7.21, 0.59], [10.98, 9.92, 9.3], [6.51, 4.22, 7.15], [0.04, 3.97, 9.86], [9.46, 8.32, 10.62], [2.83, 3.21, 5.55], [7.8, 3.14, 1.69], [10.81, 11.26, 6.95], [5.64, 10.4, 1.83], [6.39, 3.12, 9.24], [5.66, 7.0, 4.42], [10.2, 4.09, 2.1], [2.16, 9.92, 4.72], [7.08, 0.88, 1.77], [7.08, 8.18, 6.28], [1.06, 10.27, 2.32], [6.69, 1.17, 5.41], [3.55, 8.29, 9.11], [8.58, 9.01, 8.29], [1.1, 11.0, 11.18], [3.46, 9.41, 6.64], [6.61, 7.9, 1.66], [8.37, 1.69, 6.97], [0.67, 6.34, 10.7], [7.8, 6.4, 8.06], [7.68, 9.85, 0.3], [4.02, 0.89, 5.47], [9.23, 8.15, 1.69], [1.66, 1.08, 6.59], [1.0, 5.65, 8.11], [10.9, 2.43, 7.1], [10.7, 2.33, 0.25], [0.6, 8.55, 0.44], [4.91, 3.88, 10.97], [6.11, 8.25, 8.76], [4.57, 4.46, 8.44], [1.86, 1.38, 3.95], [6.52, 2.18, 11.37], [10.6, 7.4, 8.48], [11.1, 1.6, 2.88], [10.08, 8.98, 5.84], [4.87, 6.37, 10.21], [2.1, 10.36, 8.78], [0.17, 8.36, 4.1], [8.13, 5.75, 1.85], [10.25, 10.36, 0.8], [7.77, 5.74, 5.53], [0.51, 0.91, 8.98], [5.23, 8.9, 11.11], [1.4, 6.38, 1.97], [3.9, 5.21, 5.08], [2.59, 4.79, 10.07], [3.22, 7.8, 4.91]], "Si": [[0.27, 1.08, 7.38], [10.1, 10.61, 5.66], [4.12, 6.6, 4.31], [9.41, 2.71, 7.67], [8.78, 4.38, 1.34], [7.13, 7.14, 5.04], [7.82, 5.15, 7.03], [7.99, 7.31, 2.26], [11.11, 2.8, 1.75], [4.19, 4.93, 9.95], [4.94, 7.95, 9.83], [0.8, 10.89, 9.58], [0.34, 6.99, 7.49], [2.67, 9.07, 8.02], [7.4, 7.98, 7.86], [9.93, 8.7, 9.14], [0.4, 10.09, 0.86], [5.3, 1.51, 4.67], [10.17, 3.29, 10.48], [1.08, 5.17, 9.65], [1.3, 7.13, 0.49], [0.78, 9.86, 3.86], [2.57, 1.61, 5.39], [6.26, 9.27, 0.85], [9.16, 9.21, 0.48]]}}, "density": {"method": "The volume that VASP's r²SCAN+rVV10 gave after the learned potential's quench.", "known_error": "It was 4% from the measured density (root mean square) in 45 oxide glasses and dense films.", "g_per_cm3": 2.05}, "thermal_conductivity": {"method": "Calculated by the harmonic theory of Allen and Feldman, in r²SCAN+rVV10 without spin, by our plane-wave PAW DFT code. That relaxed the cell's atoms again at its volume, to 0.003 eV/Å, and found its force constants by perturbation theory, at 500 eV and Γ. They were interpolated to 4×4×4 wavevectors, with the long-ranged forces of the Born charges. A mode's diffusivity sums its couplings to the others by the heat flux, and we gave that sum's delta function a Gaussian's standard deviation of 1.6 meV, which is four spacings of the lower half of the modes. The modes have Bose–Einstein statistics, and the structure is frozen at every temperature. Anharmonicity, the long free paths of sound waves, any electrons' heat and a film's interfaces are left out.", "known_error": "It usually reads low, and it failed its check on films. For about 55 bulk oxide glasses at room temperature, it gave a median 0.8 of the measured value, and 0.65 to 1.1 for eight in ten. About a quarter of those were measured as diffusivities, which we multiplied by our own heat capacities. For 19 oxide and nitride films the median was 0.8 too, but that range was 0.5 to 1.6, and it predicted the changes between one laboratory's films no better than assuming none. In–Zn and In–Ga–Zn oxides read 0.45 to 0.75, and no oxide of Hf or Zr could be checked. Other temperatures are nearly unchecked, and the cold values can be much lower still, as Si₃N₄'s was at 100 K.", "cautions": ["Some of these results are doubtful; see the notes after them."], "at_300_k_w_per_m_k": 0.713, "along_x_y_and_z_at_300_k_w_per_m_k": [0.76, 0.548, 0.831], "by_temperature_w_per_m_k": {"100 K": 0.364, "150 K": 0.494, "200 K": 0.588, "250 K": 0.659, "300 K": 0.713, "400 K": 0.791, "500 K": 0.842, "600 K": 0.876}, "notes_on_the_results": {"cautions": ["In this cell, some interpolated modes away from Γ are imaginary, and are left out."]}}, "dielectric_response": {"method": "Perturbation theory in r²SCAN+rVV10 by our DFT code, on a shifted 2×2×2 mesh, with the ions' part from the harmonic modes at Γ. One soft mode can dominate that part in a cell.", "known_error": "These weren't themselves checked against measurements. In 356 oxide cells both constants were a median 2% above those of a method in VASP, whose static constant erred by about 25% against measured oxides. That one was 1.6 to 1.8 times too high for five of nine films with much La or Zr, and only 0.4 to 0.6 of the four highest measured constants, those of Nb₂O₅, SrTa₂O₆, LaLuO₃ and a bismuth borate.", "electronic_dielectric_constant": 2.08, "static_dielectric_constant": 3.49, "mean_born_charges_e": {"B": 2.16, "O": -1.55, "Si": 3.16}}, "run_times": ["r²SCAN+rVV10 relaxation, perturbation theory with a field and Allen–Feldman sums in our DFT code (100 atoms): 474 s on 16 vCPUs (AMD EPYC)."]}